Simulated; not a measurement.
{"formula": "BaGaN", "space_group": "C2/m", "property": "plasma frequency and Fermi velocity", "method": {"name": "r²SCAN", "program": "The DFT code and BoltzTraP2 26.3.1", "known_error": "In our tests on 28 metals, its plasma frequencies missed the measured ones by 13% in the median and were mostly too high, most of all in the magnets Fe and FeSn, at 1.7 and 2.6 times the measured."}, "notes": ["BoltzTraP2 interpolated the bands from 546 irreducible k-points. The sums over the Fermi surface are at 300 K, without spin–orbit coupling. The plasma frequency is Drude's, unscreened. All electrons are taken to have one mean free path λ, which isn't calculated. Correlations that make electrons heavier are left out.", "These are the figures of the magnetic order that is given, and can change much with that order."], "caution": "The crystal's structure or ground state is in some doubt; see the notes after the results.", "structure": {"cell": {"a": 7.66, "b": 4.307, "c": 8.79, "beta": 102.98}, "sites": [["Ba", "4i", 0.0803, 0, 0.3043], ["Ga", "4i", 0.3347, 0, 0.9997], ["N", "4i", 0.4205, 0, 0.4646]], "relaxed_in": "r²SCAN", "starting_structure": "a calculated one from the Alexandria database"}, "values": {"plasma_frequency_eV": 2.46, "rms_fermi_velocity_1e5_m_per_s": 4.79, "resistivity_times_mean_free_path_1e-16_ohm_m2": 42.0, "lowest_plasma_frequency_eV": 0.89, "highest_plasma_frequency_eV": 3.18, "resistivity_times_mean_free_path_along_best_axis_1e-16_ohm_m2": 26.0, "resistivity_times_mean_free_path_along_worst_axis_1e-16_ohm_m2": 227}, "ground_state": {"method": "r²SCAN", "program": "dft", "energy_above_hull_meV_per_atom": 53, "magnetic_order": "antiferromagnetic"}, "notes_on_the_results": {"notes": ["The plasma frequency is 3.18 eV along a, 2.69 along b and 0.89 normal to the ab plane, with a root mean square of 2.46. On their own k-mesh, these sums have 0.24 states per eV and atom at the Fermi level.", "The resistivity times λ is 26.0 × 10⁻¹⁶ Ω m² along a, 35.1 along b and 227 normal to the ab plane, with a harmonic mean of 42.0.", "The remaining notes are on the crystal's structure and ground state.", "Learned potentials relaxed some other structures of this formula and put them higher, and DFT didn't calculate them, so one may still be lower.", "Only some starts reach its moments, and DFT often gives such a metal moments that the real one lacks, so this one's may not be real."]}, "run_times": {"this_property": ["r²SCAN single point with band energies, 5 runs (12 atoms, 320 k-points, spin-polarised): from 29 s (bands at 80 k-points) to 64 s (bands at 546 k-points) on 16 vCPUs (AMD EPYC), summing to 3.6 min.", "BoltzTraP2, band interpolation and Boltzmann transport, 3 runs (12 atoms, 10 bands): from 4 s (80 irreducible k-points) to 6 s (546 irreducible k-points) on 4 vCPUs (AMD EPYC), summing to 14 s.", "Together these used 58 vCPU-minutes."]}}